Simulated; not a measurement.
{"formula": "Ag4SnSe4", "space_group": "Cmcm", "property": "orbital make-up of the electronic states", "method": {"name": "r²SCAN+rVV10, with Löwdin's projections of the states", "program": "our DFT code", "known_error": "In our tests on 61 crystals, our DFT code and VASP agreed within 0.05 eV on a centre and 1 point on a share nine times in ten, but another choice of orbitals often changes a share by 10 to 60% of itself, and typically moves a centre by 0.1 eV, or by 0.3 for an early metal's d and 0.7 for a metal's p."}, "notes": ["Our DFT code projects the states on free atoms' orbitals, made orthogonal by Löwdin's method, and our own script averages over energy, so counts and shares are approximate.", "A shell's centre is the mean energy of the middle 80% of its filled states, over all its element's atoms, and its marks are the means around their 10% and 90% points. Its count includes its share of the bonds, so a formally empty shell has one too.", "Energies are from the Fermi level, and states are counted down to −12 eV, or −17 for Sn 5s, Sn 5p and Se 4p. A shell may have gaps between its marks, so its centre is a mean and needn't be a level. Weight in a distant band can pull a mark far out, and the centre too.", "Densities of states are of both spins, and are converged to about 5%, except beside narrow peaks and in dips. Those at the Fermi level are averaged over about 0.1 eV, so beside a steep edge they take in its tail.", "The rest of the states lies in shells that aren't named, such as most elements' outer s, or in no orbital, as between the atoms. Most metals' empty p shells aren't projected on, so their neighbours' counts and shares take in part of that weight.", "These states are calculated without spin–orbit coupling, which would split Se 4p and Sn 5p.", "The remaining notes are on the crystal's structure and ground state.", "The ground state's band edges weren't searched for again with spin–orbit coupling, so its gap with that may be too wide. The ground state's two gaps alone don't show whether spin–orbit coupling has inverted the bands.", "r²SCAN+rVV10 puts Cu's and Ag's filled d levels too high, so such a compound's gap is typically 0.6 to 1.1 eV too narrow, and can close."], "values": {"filled_shells": {"Ag 4d": {"electrons_per_atom": 9.8, "centre_eV": -3.79, "lower_mark_eV": -4.9, "upper_mark_eV": -2.1}, "Sn 5s": {"electrons_per_atom": 1.3, "centre_eV": -8.46, "lower_mark_eV": -14.0, "upper_mark_eV": -4.5}, "Sn 5p": {"electrons_per_atom": 2.0, "centre_eV": null, "lower_mark_eV": null, "upper_mark_eV": -1.8}, "Se 4p": {"electrons_per_atom": 4.7, "centre_eV": -3.11, "lower_mark_eV": -5.6, "upper_mark_eV": -0.7}}, "states_at_the_fermi_level_per_eV_per_atom": 0.01, "mean_states_per_eV_per_atom_in_ranges_from_the_fermi_level": {"−1.5 to 0 eV": 0.61, "−0.3 to 0 eV": 0.19, "0 to 0.3 eV": 0.005, "0 to 1.5 eV": 0.13}, "shares_at_the_fermi_level_percent": {"Se 4p": 72, "Ag 4d": 24, "Sn 5p": 1, "the rest": 2}, "states_at_the_fermi_level_per_eV_per_atom_of_its_element": {"Ag 4d": 0.005, "Sn 5s": 0.0, "Sn 5p": 0.001, "Se 4p": 0.016}}, "structure": {"cell": {"a": 11.081, "b": 9.326, "c": 8.761}, "sites": [["Ag", "8e", 0.1769, 0, 0], ["Ag", "8g", 0.1439, 0.2148, 0.25], ["Sn", "4c", 0, 0.6442, 0.25], ["Se", "8f", 0, 0.1983, 0.5117], ["Se", "8g", 0.1938, 0.4935, 0.25]], "relaxed_in": "r²SCAN+rVV10", "starting_structure": "a calculated one from the Alexandria database"}, "ground_state": {"method": "r²SCAN+rVV10", "program": "our DFT code", "energy_above_hull_meV_per_atom": 57, "magnetic_order": "none"}, "notes_on_the_results": {"notes": ["Part of Sn 5p lies far down, among the s bands, which pull its lower mark down to −13.4 eV, and can pull its centre too, which comes out at −5.53 eV, so neither is given as a value.", "Within 1.5 eV of the Fermi level the density of states, per eV and atom and averaged over about 0.1 eV, is highest (1.00) at −1.25 eV. Within 1.5 eV of the Fermi level it is lowest (0.004) at +0.10 eV."]}, "run_times": {"this_property": ["Our DFT code, r²SCAN+rVV10 single point with density of states (18 atoms, 100 k-points, 648-point k-mesh for the density of states): 59 s on 16 vCPUs (AMD EPYC)."]}}